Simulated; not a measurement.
{"formula": "CaNi4In", "space_group": "F-43m", "property": "magnetic ground state among collinear orders", "method": {"name": "r²SCAN", "program": "dft", "known_error": "On metals of V to Ni other than oxides and halides in our tests, it told rightly whether a magnet has a net moment or is an antiferromagnet in 82 of 96, made strong magnets' net moments 14% too large on average, and gave moments to 13 of 22 that have no magnetic order. Its competing phases and elements may have used any of our builds. Put on one zero, their energies agreed within 0.13 meV per atom in nine of ten, but about one magnetic run in fifty ended in another state."}, "notes": ["The moments are spins alone, and a site's is that within a sphere whose radius is about 0.4 of its atom's shortest bond.", "Moments that are too large can reverse the polarisation's sign, as they do in iron.", "In our tests r²SCAN made most magnetic metals' net moments too large, a few by over half. A weak moment can be several times too large, and even a large one may not be real."], "caution": "Some of these results are doubtful; see the notes after them.", "values": {"magnetic_order": "ferromagnetic", "kind_of_order_is_decided_in_this_method": false, "net_moment_μB_per_formula_unit": 0.62, "magnetisation_T": 0.086, "site_moments_μB": {"Ni": 0.2}, "spin_polarisation_at_fermi_level_percent": -17, "list_of_orders": [{"order": "parallel spins", "energy_meV_per_magnetic_atom": 0}, {"order": "no moments", "energy_meV_per_magnetic_atom": 5.4}]}, "structure": {"cell": {"a": 6.978}, "sites": [["Ca", "4a", 0, 0, 0], ["Ni", "16e", 0.6239, 0.6239, 0.6239], ["In", "4c", 0.25, 0.25, 0.25]], "relaxed_in": "r²SCAN", "starting_structure": "a calculated one from the Open Quantum Materials Database"}, "ground_state": {"method": "r²SCAN", "program": "dft", "energy_above_hull_meV_per_atom": 22}, "notes_on_the_results": {"notes": ["By their coarse meshes of k-points, the list's energies can be several meV off.", "The polarisation is averaged over about 0.1 eV, and is negative since it favours the minority spin.", "The magnetic order is undecided, since the lowest states are too close to rank with confidence. One of them has no moments, and the values are for another. DFT often gives a metal weak moments that the real one lacks, so this one's may not be real.", "This is the lowest state found from seven collinear starts. The list's distances and energies, per Ni, are from rougher runs with fewer k-points, on the structure relaxed from parallel spins. With the full k-points, and relaxed only where that promised a gain, the best other state lies 0.8 meV per Ni higher."]}}